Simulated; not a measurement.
{"title": "Later ligand exchange, on amorphous SiO₂ with 4.1 OH per nm²: first InMe₃ binds at O–H and loses Me as CH₄; and in this step the grafted group loses Me as CH₄ to another O–H", "sort": "later ligand exchange", "process": "Steps of this sort occur in a precursor's half-cycle of atomic layer deposition. These molecules and this surface are one of many combinations that were calculated for comparison, and need not be a working process.", "equation": "O–H* + O–InMe₂* → (O)₂InMe* + CH₄", "notation": "A star marks what is bound to the surface. The atoms before a grafted atom count the surface's hydrogens that its ligands have taken, and it may be bonded to more. Me is methyl.", "surface": "amorphous SiO₂ with 4.1 OH per nm², carrying the product of O–H* + InMe₃ → O–InMe₂* + CH₄. Its In atom is bonded to one O of the face's own", "molecules": ["InMe₃, trimethylindium (TMIn)", "CH₄, methane"], "series": [{"series": "on several surfaces: first InMe₃ binds at X–H and loses Me as CH₄; and in this step the grafted group loses Me as CH₄ to another X–H", "what_changes": "the surface", "here": "amorphous SiO₂ with 4.1 OH per nm²"}, {"series": "on amorphous SiO₂ with 4.1 OH per nm²: first MMe₃ binds at O–H and loses Me as CH₄; and in this step the grafted group loses Me as CH₄ to another O–H", "what_changes": "the central atom M", "here": "In"}, {"series": "on amorphous SiO₂ with 4.1 OH per nm²: first InL₃ binds at O–H and loses L as HL; and in this step the grafted group loses L as HL to another O–H", "what_changes": "the ligand L", "here": "Me"}, {"series": "on amorphous SiO₂ with 4.1 OH per nm²: first a precursor of In binds at O–H and loses Me as CH₄; and in this step the grafted group loses Me as CH₄ to another O–H", "what_changes": "the rest of the precursor", "here": "InMe₃"}, {"series": "on amorphous SiO₂ with 4.1 OH per nm²: InMe₃ loses one Me after another, the first as it arrives from the gas", "what_changes": "the number of ligands already lost", "here": 1}], "method": {"slab": "The slab was cut from a glass that the learned potential PET-MAD-S 1.6 quenched from the melt, and that r²SCAN+rVV10 relaxed to zero stress. Its lower part is held, and the cut bonds there are capped with H or OH. That potential chose which silanols to condense, and annealed the top, and r²SCAN+rVV10 then chose among several forms. This is one patch of 1.5 nm² of one glass, whose sites differ from each other and from other patches'. It has strained small rings, and hollows about 5 Å deep. The first exchange was kept to silanols with another Si's within 3.2 Å, so that a second is in reach. For this record DFT relaxed all but the 34 held atoms of the slab's 109 (InSi₂₉C₂H₁₇O₆₀), in a periodic cell of 12.05 by 12.04 Å at 91° (1.45 nm²) that is 27.5 Å high.", "dft": "Plane-wave PAW DFT in our DFT code, with a cutoff of 540 eV (around which the plane waves fade out), the Γ point alone, Gaussian smearing of 0.01 eV and a dipole correction. Each gas is one molecule in a box, at the same cutoff. Structures were converged on r²SCAN+rVV10's own forces, to 0.03 eV/Å unless a doubt says otherwise, by our optimiser, in which a learned potential only chooses the next point. Each energy is then a single point with a search for lower electronic states, magnetic ones included. The values in HSE06-D3(BJ), rev-vdW-DF2, RPBE and ωB97M-V are such single points on r²SCAN+rVV10's structures, and not those methods' own minima or saddles. RPBE has no dispersion term, so can put a state that dispersion binds, as it does a large adsorbed molecule, far too high.", "search": "Paths were searched with the potential PET-MAD (PET-MAD-S 1.6, learned from r²SCAN without spin), with D3(BJ) added. From 10 choices of reacting atoms it relaxed 224 poses with the bonds half made, tried to climb from 32 of them to saddles, and drove the bonds from 20 other starts, and found 48 paths, repeats included. The choices were of these sorts: at an OH bonded to one Si, with that group's own hydrogen; at an OH bonded to one Si, with the proton of a neighbour, an OH bonded to one Si. A second learned potential made 180 further searches for saddles. 9 of the lowest paths were then tried in DFT. The record gives one that runs downhill from the gas if there is one, and otherwise the lowest, preferring those without side reactions. Each saddle has a negative curvature in DFT, and was followed down on both sides. A lower path, or another reaction altogether, may exist.", "clusters": "A value “on a cluster” is the slab's in ωB97M-V, plus the named method's less ωB97M-V's on C2H15InO3Si2, which is cut from each structure around the reacting atoms, with H on its 7 cut bonds. A gas is its own cluster. Those runs are our DFT code's, all-electron and scalar-relativistic, with the functionals in x2c-TZVPPall with added diffuse functions, and with no counterpoise correction. CCSD(T) is on restricted Hartree–Fock orbitals, with a frozen core and frozen natural orbitals, in x2c-TZVPPall, and MP2 adds the step to x2c-QZVPPall with diffuse functions, without extrapolating. Whatever the cluster leaves out, such as most of a molecule's binding by dispersion, stays the hybrid's. As a test of the cut, the change from r²SCAN+rVV10 to ωB97M-V in the barrier differs by 0.00 eV between cluster and slab, or 0% of that value.", "zero_point_terms": "They are harmonic, from the vibrations of 16 atoms at and around the reacting bonds, with all the others held. Each is for r²SCAN+rVV10's own states, and needn't suit a method whose value is between others.", "warnings": "The optimiser's points go through the program's interface for dynamics, which can warn of a trajectory's energy whenever the search jumps to an unrelated structure. A real change of electronic state at a given structure shows against its single point, and is then listed as a doubt."}, "known_errors": ["This sort of step missed our check against measurements. Against 4 measured apparent activation energies, of silanes with silica's OH and of water with Al–CH₃, with zero-point terms added, r²SCAN+rVV10 was off by 0.27 eV on average (31% of their mean size), and too low in 2. On the same structures the error was 0.26 eV (30%) in HSE06-D3(BJ), 0.28 eV (33%) in rev-vdW-DF2, 0.48 eV (56%) in RPBE. Of 5 differences over 0.3 eV between those cases, r²SCAN+rVV10 had the right sign in 3, and was off by 0.45 eV (55%) on average. One reference was measured in supercritical CO₂, and one is our slope through two measured rates. No barrier of a metal precursor, or on a nitride, was checked. As a rough test of energies, one molecule's ligand exchanges in r²SCAN+rVV10 released this share of a whole cycle's measured heat, which includes the film's condensation: 72% for Al₂O₃.", "In 97 random steps of this kind, searched with one potential, a second search with twice the tries found a path more than 0.1 eV lower, or one with no barrier, in 16, where barriers averaged 0.9 eV. Three slower ones hadn't ended, and neither search can find a mechanism that wasn't among its routes.", "On our structures, mostly of non-metals, VASP's single points repeated 133 of r²SCAN+rVV10's barriers to 0.008 eV on average (1% of their mean size), and 159 reaction energies to 0.012 eV (1%). A finer k-mesh moved such values by under 0.01 eV on average (under 1%), and by 0.17 eV at most.", "Energies are electronic ones, extrapolated to no smearing, with no zero-point, thermal or entropy terms and no spin–orbit coupling. They hold for this slab and coverage, and the slab's size wasn't varied for this case."], "doubts": ["Some of these results are doubtful; see the notes after them."], "reacting_bonds": {"site_and_mechanism": "at an OH bonded to one Si, with the proton of a neighbour, an OH bonded to one Si", "bonds_to_form": ["H99–C102", "In101–O96"], "bonds_to_break": ["O98–H99", "In101–C102"], "pairs_that_the_search_drew_together": ["H97–O98"], "bonds_free_to_break_or_stay": ["O96–H97"]}, "outcome": "One saddle was found on the path.", "values": [{"quantity": "barrier", "definition": "The energy of the saddle less that of the surface before the step. The path itself starts 0.10 eV above the latter, and no barrier between those two was calculated.", "eV": {"r²SCAN+rVV10": 0.96, "CCSD(T) on a cluster": 1.23, "HSE06-D3(BJ)": 1.14, "rev-vdW-DF2": 1.03, "RPBE": 1.07, "ωB97M-V": 1.21}, "agreement": "The slab's 4 methods with dispersion span 0.25 eV, or 26% of r²SCAN+rVV10's value.", "zero_point_term_to_add_eV": {"r²SCAN+rVV10": -0.17}}, {"quantity": "reverse barrier", "definition": "The energy of the saddle less that of the path's end.", "eV": {"r²SCAN+rVV10": 1.01, "CCSD(T) on a cluster": 1.24, "HSE06-D3(BJ)": 1.04, "rev-vdW-DF2": 0.98, "RPBE": 1.15, "ωB97M-V": 1.19}, "agreement": "The slab's 4 methods with dispersion span 0.21 eV, or 21% of r²SCAN+rVV10's value.", "zero_point_term_to_add_eV": {"r²SCAN+rVV10": -0.18}}, {"quantity": "reaction energy", "definition": "The energy of the products apart less that of the surface before the step. It's negative where the step releases energy. The surface after was relaxed from this path's end, and may not be in its lowest form.", "eV": {"r²SCAN+rVV10": -0.17, "CCSD(T) on a cluster": -0.15, "HSE06-D3(BJ)": -0.04, "rev-vdW-DF2": -0.11, "RPBE": -0.4, "ωB97M-V": -0.12}, "agreement": "The slab's 4 methods with dispersion agree on the sign, and span 0.13 eV, or 76% of r²SCAN+rVV10's value. RPBE, without dispersion, has the same sign as r²SCAN+rVV10.", "zero_point_term_to_add_eV": {"r²SCAN+rVV10": -0.05}}, {"quantity": "reaction energy before anything leaves", "definition": "The energy of the path's end less that of the surface before the step.", "eV": {"r²SCAN+rVV10": -0.05, "CCSD(T) on a cluster": -0.02, "HSE06-D3(BJ)": 0.11, "rev-vdW-DF2": 0.05, "RPBE": -0.08, "ωB97M-V": 0.02}, "agreement": "The slab's 4 methods with dispersion disagree on the sign, and span 0.16 eV. RPBE, without dispersion, has the same sign as r²SCAN+rVV10.", "zero_point_term_to_add_eV": {"r²SCAN+rVV10": 0.0}}, {"quantity": "desorption energy of what leaves", "definition": "The energy of the products apart less that of the path's end. It includes the surface's relaxation afterwards, and no barrier to it was searched for.", "eV": {"r²SCAN+rVV10": -0.11, "CCSD(T) on a cluster": -0.13, "HSE06-D3(BJ)": -0.14, "rev-vdW-DF2": -0.16, "RPBE": -0.32, "ωB97M-V": -0.14}, "agreement": "The slab's 4 methods with dispersion agree on the sign, and span 0.05 eV, or 45% of r²SCAN+rVV10's value. RPBE, without dispersion, has the same sign as r²SCAN+rVV10.", "zero_point_term_to_add_eV": {"r²SCAN+rVV10": -0.05}}], "rate_constants": {"about": "log₁₀ of rates in s⁻¹ over one saddle at one site, by harmonic transition-state theory. Each takes its method's energies, and r²SCAN+rVV10's quantum vibrations of the atoms that the zero-point terms cover, with those under 50 cm⁻¹ raised to that. The spread is that of the methods with dispersion. It isn't the whole error, since tunnelling, other paths, anharmonic motion and the other atoms' entropy are left out. None is given where a barrier is too low for the theory, or from a molecule that the method binds by under 3kT. They haven't been checked against measurements, and aren't rates of growth or etching.", "tables": [{"of": "From the surface before the step over the saddle.", "rates": [{"celsius": 100, "log10_per_second": {"r²SCAN+rVV10": 1.8, "CCSD(T) on a cluster": -1.8, "HSE06-D3(BJ)": -0.7, "rev-vdW-DF2": 0.9, "RPBE": 0.4, "ωB97M-V": -1.6}, "spread_in_decades": 3.6}, {"celsius": 200, "log10_per_second": {"r²SCAN+rVV10": 4.1, "CCSD(T) on a cluster": 1.2, "HSE06-D3(BJ)": 2.1, "rev-vdW-DF2": 3.4, "RPBE": 2.9, "ωB97M-V": 1.4}, "spread_in_decades": 2.9}, {"celsius": 300, "log10_per_second": {"r²SCAN+rVV10": 5.5, "CCSD(T) on a cluster": 3.2, "HSE06-D3(BJ)": 3.9, "rev-vdW-DF2": 4.9, "RPBE": 4.6, "ωB97M-V": 3.3}, "spread_in_decades": 2.3}, {"celsius": 400, "log10_per_second": {"r²SCAN+rVV10": 6.6, "CCSD(T) on a cluster": 4.6, "HSE06-D3(BJ)": 5.2, "rev-vdW-DF2": 6.1, "RPBE": 5.8, "ωB97M-V": 4.7}, "spread_in_decades": 2.0}]}]}, "notes": ["A separate search over sites and conformers found no product of this equation alone that lies more than 0.05 eV below this path's."], "states": {"about": "All of these are r²SCAN+rVV10's, unless a key names another method. An atom's number is its place in the cell, and a bonded neighbour is any atom within about 1.3 times the sum of the covalent radii, which at a saddle can be a mere contact. Energies count from the surface before the step, with any arriving gas far away. An imaginary wavenumber is from DFT's curvature along a direction that the optimiser's model gave, so its size is a lower limit. Stiff vibrations are the harmonic ones above 1300 cm⁻¹, of the atoms around the reacting bonds alone. A slab's gap and edges are those of the whole thin slab at its k-points, surface states and underside included, so they aren't the material's own. Where a molecule has no bound empty level, its LUMO is a state of its box. The dipole is the whole cell's, and is positive where its positive end is on top.", "in_order": [{"state": "the surface before the step", "is": "a minimum", "energy_eV": 0.0, "lengths_Å": {"H99–C102": 3.7, "In101–O96": 4.06, "O98–H99": 0.98, "In101–C102": 2.13, "H97–O98": 3.0, "O96–H97": 0.99}, "bonded_neighbours_Å": {"O96": "H97 0.99, Si72 1.63", "H97": "O96 0.99", "O98": "H99 0.98, Si74 1.59", "H99": "O98 0.98", "In101": "O100 2.12, C106 2.13, C102 2.13", "C102": "H105 1.09, H104 1.09, H103 1.09, In101 2.13"}, "bader_charges_e": {"O96": -1.48, "H97": 0.64, "O98": -1.5, "H99": 0.67, "In101": 1.43, "C102": -0.38}, "gap_eV": {"r²SCAN+rVV10": 5.23, "HSE06-D3(BJ)": 5.99}, "band_edges_from_the_vacuum_eV": {"r²SCAN+rVV10": {"highest_filled": -6.96, "lowest_empty": -1.73}, "HSE06-D3(BJ)": {"highest_filled": -7.51, "lowest_empty": -1.52}}, "dipole_e_Å": -0.25}, {"state": "the path's start", "is": "a minimum", "energy_eV": 0.1, "lengths_Å": {"H99–C102": 2.51, "In101–O96": 2.34, "O98–H99": 0.96, "In101–C102": 2.15, "H97–O98": 1.68, "O96–H97": 0.98}}, {"state": "the saddle", "is": "a saddle", "energy_eV": 0.96, "lengths_Å": {"H99–C102": 1.37, "In101–O96": 2.18, "O98–H99": 1.28, "In101–C102": 2.31, "H97–O98": 1.38, "O96–H97": 1.07}, "angles_deg": {"O98–H99–C102": 170, "In101–C102–H99": 75, "C102–In101–O96": 103, "H97–O96–In101": 102}, "imaginary_wavenumber_per_cm": 1189, "bonded_neighbours_Å": {"O96": "H97 1.07, Si72 1.63, In101 2.18", "H97": "O96 1.07", "O98": "Si74 1.60", "H99": "C102 1.37", "In101": "O100 2.04, O96 2.18, C106 2.14, C102 2.31", "C102": "H104 1.09, H103 1.09, H105 1.10, H99 1.37, In101 2.31"}, "bader_charges_e": {"O96": -1.5, "H97": 0.67, "O98": -1.49, "H99": 0.46, "In101": 1.61, "C102": -0.49}, "gap_eV": {"r²SCAN+rVV10": 5.4, "HSE06-D3(BJ)": 6.2}, "dipole_e_Å": -0.03}, {"state": "the path's end", "is": "a minimum", "energy_eV": -0.05, "lengths_Å": {"H99–C102": 1.1, "In101–O96": 2.05, "O98–H99": 2.44, "In101–C102": 2.81, "H97–O98": 0.99, "O96–H97": 1.59}, "bonded_neighbours_Å": {"O96": "Si72 1.61, In101 2.05", "H97": "O98 0.99", "O98": "H97 0.99, Si74 1.60", "H99": "C102 1.10", "In101": "O100 2.01, O96 2.05, C106 2.12", "C102": "H103 1.09, H104 1.09, H105 1.09, H99 1.10"}, "bader_charges_e": {"O96": -1.51, "H97": 0.66, "O98": -1.51, "H99": 0.02, "In101": 1.64, "C102": -0.07}, "gap_eV": {"r²SCAN+rVV10": 5.52, "HSE06-D3(BJ)": 6.61}, "dipole_e_Å": 0.16}, {"state": "the surface after the step", "is": "a minimum", "lengths_Å": {"In101–O96": 2.04, "H97–O98": 0.99, "O96–H97": 1.63}, "stiff_vibrations_per_cm": [1448, 1455, 3060, 3170, 3171, 3190], "bonded_neighbours_Å": {"O96": "Si72 1.61, In101 2.04", "H97": "O98 0.99", "O98": "H97 0.99, Si74 1.61", "In101": "O100 2.01, O96 2.04, C106 2.11"}, "bader_charges_e": {"O96": -1.5, "H97": 0.66, "O98": -1.5, "In101": 1.64}, "gap_eV": {"r²SCAN+rVV10": 5.33, "HSE06-D3(BJ)": 6.54}, "band_edges_from_the_vacuum_eV": {"r²SCAN+rVV10": {"highest_filled": -7.48, "lowest_empty": -2.14}, "HSE06-D3(BJ)": {"highest_filled": -8.39, "lowest_empty": -1.85}}, "dipole_e_Å": -0.11}, {"state": "the leaving gas", "is": "a molecule of CH₄", "lengths_Å": {"H99–C102": 1.09}, "bonded_neighbours_Å": {"H99": "C102 1.09", "C102": "H104 1.09, H103 1.09, H105 1.09, H99 1.09"}, "bader_charges_e": {"H99": -0.01, "C102": 0.02}, "homo_lumo_gap_eV": {"r²SCAN+rVV10": 9.74, "HSE06-D3(BJ)": 10.18}}]}, "structures": {"about": "Positions in Å of the reacting groups and the atoms that hold them, with the vacuum along +z. The slab is periodic in its plane, so two bonded atoms may be printed a cell apart. The minima and saddles are r²SCAN+rVV10's.", "the path's start": "Si72 8.26 6.51 14.73; Si74 7.42 1.84 14.82; O96 8.33 5.20 15.71; H97 7.72 4.43 15.71; O98 7.26 2.86 16.08; H99 7.61 2.57 16.93; O100 11.30 5.26 15.87; In101 9.91 5.12 17.42; C102 9.80 3.06 18.04; H103 9.74 2.39 17.18; H104 8.96 2.88 18.71; H105 10.71 2.80 18.59; C106 9.62 7.07 18.27", "the saddle": "Si72 8.22 6.52 14.72; Si74 7.47 1.90 14.86; O96 8.21 5.22 15.71; H97 7.76 4.25 15.70; O98 7.59 2.94 16.06; H99 8.61 2.95 16.85; O100 11.25 5.31 15.92; In101 9.73 5.00 17.26; C102 9.59 2.75 17.79; H103 9.52 1.72 17.43; H104 9.18 2.79 18.80; H105 10.68 2.87 17.83; C106 9.42 6.25 18.95", "the path's end": "Si72 8.23 6.47 14.74; Si74 7.43 1.87 14.87; O96 8.27 5.18 15.70; H97 7.55 3.79 15.92; O98 7.39 2.83 16.15; H99 9.36 2.70 17.59; O100 11.26 5.43 16.01; In101 9.65 5.23 17.21; C102 10.33 2.65 18.09; H103 10.59 1.59 18.11; H104 10.27 3.04 19.10; H105 11.12 3.14 17.52; C106 9.12 5.66 19.21"}, "notes_on_the_results": {"doubts": ["The products apart lie below the path's end, so the surface or the molecule has rearranged, and the desorption energy is no plain binding energy."]}, "run_times": ["search for the lowest product with the learned potential PET-MAD and D3(BJ), 2 runs (109 to 114 atoms): 825 to 1,011 s each on 16 vCPUs (AMD EPYC).", "first guesses at the step's saddles with the learned potential PET-MAD and D3(BJ), 2 runs (109 to 114 atoms): 475 to 1,043 s each on 16 vCPUs (AMD EPYC).", "relaxations with a learned potential, and not DFT, 2 runs (104 to 109 atoms): 14 to 51 s each on one shared H100.", "checks of the proposed structures with the learned potential PET-MAD and D3(BJ), 3 runs (109 to 114 atoms): 57 to 117 s each on 8 vCPUs (AMD EPYC, Intel Xeon).", "r²SCAN+rVV10 relaxation in our DFT code, with the learned potential PET-MAD choosing the steps, 11 runs (101 to 109 atoms): 50 to 147 s each on 16 vCPUs (AMD EPYC, Intel Xeon).", "r²SCAN+rVV10 single point in our DFT code, with a search for lower electronic states, 14 runs (101 to 109 atoms): 40 to 93 s each on 16 vCPUs (AMD EPYC).", "r²SCAN+rVV10 relaxation of a molecule in our DFT code, with the learned potential PET-MAD choosing the steps, 3 runs (5 to 13 atoms): 21 to 35 s each on 8 vCPUs (AMD EPYC).", "r²SCAN+rVV10 single point of a molecule in our DFT code, with a search for lower electronic states, 3 runs (5 to 13 atoms): 19 to 24 s each on 8 vCPUs (AMD EPYC).", "search for the step's paths with the learned potential PET-MAD and D3(BJ) (109 atoms): 5,363 s on 16 vCPUs (AMD EPYC).", "searches for saddles and their ends with a learned potential, and not DFT, 3 runs (109 atoms): 13 to 142 s each on one shared H100.", "turning groups about their bonds, with no energies: 2 s on 4 vCPUs (AMD EPYC).", "r²SCAN+rVV10 search for saddles and their ends in our DFT code, with the learned potential PET-MAD choosing the steps (109 atoms): 1,870 s on 16 vCPUs (AMD EPYC).", "rev-vdW-DF2 single point of a molecule in our DFT code, with a search for lower electronic states (5 atoms): 17 s on 8 vCPUs (AMD EPYC).", "RPBE single point of a molecule in our DFT code, with a search for lower electronic states (5 atoms): 7 s on 8 vCPUs (AMD EPYC).", "HSE06-D3(BJ) single point of a molecule in our DFT code, with a search for lower electronic states (5 atoms): 14 s on 8 vCPUs (AMD EPYC).", "ωB97M-V single point of a molecule in our DFT code, with a search for lower electronic states (5 atoms): 47 s on 8 vCPUs (AMD EPYC).", "rev-vdW-DF2 single point in our DFT code, with a search for lower electronic states (109 atoms): 61 s on 16 vCPUs (AMD EPYC).", "RPBE single point in our DFT code, with a search for lower electronic states (109 atoms): 30 s on 16 vCPUs (AMD EPYC).", "HSE06-D3(BJ) single point in our DFT code, with a search for lower electronic states (109 atoms): 17 s on one H200.", "ωB97M-V single point in our DFT code, with a search for lower electronic states (109 atoms): 23 s on one H200.", "rev-vdW-DF2 single points on 3 structures in our DFT code, with a search for lower electronic states (109 atoms): 169 s on 16 vCPUs (AMD EPYC).", "RPBE single points on 3 structures in our DFT code, with a search for lower electronic states (109 atoms): 123 s on 16 vCPUs (Intel Xeon).", "HSE06-D3(BJ) single points on 3 structures in our DFT code, with a search for lower electronic states (109 atoms): 40 s on one H200.", "ωB97M-V single points on 3 structures in our DFT code, with a search for lower electronic states (109 atoms): 74 s on one H200.", "r²SCAN+rVV10 force constants by finite differences in our DFT code, 4 runs (104 to 109 atoms): 836 to 1,228 s each on 16 vCPUs (AMD EPYC).", "r²SCAN+rVV10 force constants by finite differences in our DFT code (5 atoms): 91 s on 8 vCPUs (AMD EPYC).", "single points of a molecule or a capped cluster in HSE06-D3(BJ), ωB97M-V, r²SCAN+rVV10, in a triple-zeta basis, in our DFT code, 5 runs (5 to 23 atoms): 5 to 30 s each on 8 vCPUs (AMD EPYC).", "CCSD(T) of a molecule or a capped cluster in a triple-zeta basis, with MP2 in a quadruple-zeta one, in our DFT code, 4 runs (18 to 23 atoms): 89 to 222 s each on 16 vCPUs (AMD EPYC).", "CCSD(T) of a molecule or a capped cluster in a triple-zeta basis, with MP2 in a quadruple-zeta one, in our DFT code (5 atoms): 8 s on 8 vCPUs (AMD EPYC)."]}